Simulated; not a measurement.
{"formula": "HfAgAuZn", "space_group": "F-43m", "property": "relaxed structure and formation energy", "method": {"name": "r²SCAN", "program": "our DFT code", "known_error": "On alloys and other crystals with few anions or none in our tests, it missed measured formation enthalpies by 0.05 eV per atom and volumes by 1.5% on average. Its competing phases and elements may have used any of our builds. Put on one zero, their energies agreed within 0.13 meV per atom in nine of ten, but about one magnetic run in fifty ended in another state."}, "notes": ["A learned potential took the relaxation's first steps, and DFT finished it. No distortion of lower symmetry was looked for, except any that an order of spins or orbitals brings, so the crystal may be unstable against one.", "The values with spin–orbit coupling rest on a further run, with no atom moved. All the others leave it out. In our tests on six compounds, our DFT code and VASP differed by 0.01 eV per atom on average in the coupling's effect on the formation energy.", "The hull is built from a list of measured and predicted phases of these elements, in the same method. Most of those were relaxed by a learned potential and then loosely by DFT, which in a few left the potential's cell as it was.", "In our tests the cohesive energies of 22 transition metals missed by 0.4 eV per atom on average, and a compound carries its elements' errors in proportion.", "The states at the Fermi level are averaged over about 0.1 eV.", "The formation energy is relative to hcp Hf, fcc Ag, fcc Au and hcp Zn.", "Our list of phases has no other structure of this formula, so none was compared."], "structure": {"cell": {"a": 6.519}, "sites": [["Hf", "4a", 0, 0, 0], ["Ag", "4c", 0.25, 0.25, 0.25], ["Au", "4d", 0.75, 0.75, 0.75], ["Zn", "4b", 0.5, 0.5, 0.5]], "relaxed_in": "r²SCAN", "before_relaxation": {"source": "a calculated one from the Alexandria database", "space_group": "F-43m", "cell": {"a": 6.574}, "sites": [["Hf", "4a", 0, 0, 0], ["Ag", "4c", 0.25, 0.25, 0.25], ["Au", "4d", 0.75, 0.75, 0.75], ["Zn", "4b", 0.5, 0.5, 0.5]]}}, "values": {"formation_energy_eV_per_atom": -0.261, "energy_above_hull_meV_per_atom": 91, "cohesive_energy_eV_per_atom": 3.79, "band_gap_eV": 0.0, "states_at_fermi_level_per_eV_per_atom": 0.34, "unenhanced_sommerfeld_coefficient_mJ_per_K2_per_mol_of_atoms": 0.8, "density_g_per_cm3": 13.16, "volume_Å3_per_atom": 17.31, "magnetic_order": "none", "formation_energy_with_spin_orbit_eV_per_atom": -0.279, "band_gap_with_spin_orbit_eV": 0.0, "states_at_fermi_level_with_spin_orbit_per_eV_per_atom": 0.34, "dimensions_of_bonding": 3, "is_polar": false, "nearest_neighbours_Å": {"Ag–Zn": 2.82, "Hf–Au": 2.82}, "neighbours": {"Hf": "4 Au at 2.82 Å, 4 Ag at 2.82 Å and 6 Zn at 3.26 Å", "Ag": "4 Zn at 2.82 Å, 4 Hf at 2.82 Å and 6 Au at 3.26 Å", "Au": "4 Hf at 2.82 Å, 4 Zn at 2.82 Å and 6 Ag at 3.26 Å", "Zn": "4 Ag at 2.82 Å, 4 Au at 2.82 Å and 6 Hf at 3.26 Å"}, "lowest_mixture_of_other_formulas": [{"formula": "HfAuZn", "space_group": "P-62m", "share_of_atoms": 0.75, "formation_energy_eV_per_atom": -0.469, "structure_is_from": "OQMD"}, {"formula": "Ag", "share_of_atoms": 0.25}], "energy_above_that_mixture_meV_per_atom": 91}, "notes_on_the_results": {"notes": ["No lower state came from starting with parallel spins."]}, "run_times": {"relaxation_and_ground_state": ["The learned potential PET-MAD, first guess at the structure, which DFT may not use (4 atoms): 10 s on 4 vCPUs (Intel Xeon).", "Our DFT code, r²SCAN single point, 4 runs (4 atoms): from 5 s (8×8×8 k-mesh, light settings) to 8 s (8×8×8 k-mesh, spin-polarised, light settings) on 4 vCPUs (AMD EPYC), summing to 27 s.", "Our DFT code, r²SCAN relaxation, 2 runs (4 atoms, 4 steps): 9 s (8×8×8 k-mesh) and 18 s (15×15×15 k-mesh) on 4 vCPUs (AMD EPYC).", "Our DFT code, r²SCAN single point with band energies (4 atoms, 9×9×9 k-mesh, bands at 108 k-points): 10 s on 4 vCPUs (AMD EPYC).", "Our DFT code, r²SCAN single point with density of states (4 atoms, 2,000 k-points): 14 s on 4 vCPUs (AMD EPYC).", "Our DFT code, r²SCAN+SOC single point with density of states (4 atoms, 2,000 k-points): 9 s on 16 vCPUs (AMD EPYC).", "Together these used 8.3 vCPU-minutes."]}}